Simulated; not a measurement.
{"material": "amorphous Al₃₉Hf₃₇Nb₂₄ oxide", "nominal_atomic_percent": {"Al": 13.33, "Hf": 12.65, "Nb": 8.21, "O": 65.81}, "how_its_cells_were_made": "The learned potential PET-MAD-S 1.6 cooled 6 melts of about 102 atoms (starting temperature 3900 to 4500 K) at 85 to 99 K/ps, with its pressure corrected to DFT's, to 45% of their starting temperature, and then to 300 K in a few ps. VASP, in r²SCAN+rVV10 without spin, then relaxed each glass's atoms and volume at 0 K. Springs kept the hot anions from pairing. So fast a quench leaves more disorder than a real glass has, and the composition may really crystallise or unmix.", "cell": "Number 1 of 6. One cell's values scatter about the glass's.", "atoms_in_the_cell": {"Al": 14, "Hf": 13, "Nb": 8, "O": 67}, "structure": {"method": "A learned potential's quench, last relaxed in r²SCAN+rVV10 by our DFT code.", "cubic_cell_side_angstrom": 10.616, "positions_angstrom": {"Al": [[7.02, 9.51, 7.24], [7.56, 6.33, 3.85], [8.13, 4.51, 1.29], [8.63, 9.43, 4.42], [5.21, 7.82, 8.97], [8.99, 1.4, 0.66], [10.58, 7.53, 3.98], [4.64, 5.19, 4.89], [6.12, 0.62, 9.64], [2.69, 3.95, 3.35], [5.36, 7.7, 5.71], [10.18, 4.02, 3.89], [10.22, 9.23, 7.09], [9.04, 0.45, 8.72]], "Hf": [[9.83, 1.7, 6.05], [2.95, 0.69, 6.22], [4.79, 9.39, 1.03], [1.61, 1.3, 2.45], [9.92, 3.4, 9.26], [5.81, 2.21, 6.95], [2.14, 7.42, 6.53], [0.54, 5.64, 1.24], [10.51, 9.32, 1.58], [5.16, 2.57, 1.74], [3.85, 6.17, 1.49], [9.87, 5.75, 6.26], [1.98, 3.7, 6.79]], "Nb": [[4.77, 4.16, 9.13], [7.43, 5.73, 8.39], [2.9, 9.17, 3.8], [7.36, 7.45, 0.59], [5.9, 10.52, 4.13], [1.42, 0.87, 9.39], [2.07, 8.27, 9.66], [7.28, 3.07, 4.25]], "O": [[10.45, 3.77, 5.88], [10.13, 1.37, 9.94], [3.13, 4.42, 8.47], [2.74, 0.31, 8.23], [6.55, 0.49, 7.87], [8.03, 6.61, 6.88], [0.03, 5.73, 4.33], [8.65, 3.08, 0.29], [7.47, 6.11, 2.08], [4.72, 4.28, 0.44], [7.83, 5.47, 10.38], [10.21, 9.3, 3.55], [3.38, 7.76, 8.37], [4.49, 10.41, 2.78], [10.57, 7.77, 5.96], [7.43, 1.82, 5.69], [3.94, 6.57, 5.93], [7.13, 7.51, 9.26], [8.63, 9.44, 7.97], [1.81, 9.81, 2.21], [2.2, 5.02, 2.02], [3.35, 2.5, 2.53], [1.12, 2.69, 8.56], [5.78, 3.79, 5.33], [3.76, 2.5, 6.87], [7.87, 0.54, 10.18], [6.05, 6.44, 4.69], [2.16, 6.79, 0.21], [9.55, 10.34, 5.7], [0.91, 8.27, 8.07], [3.72, 7.95, 2.33], [5.26, 2.26, 9.1], [1.84, 7.67, 4.28], [5.87, 1.82, 3.51], [0.09, 0.19, 7.87], [2.01, 1.47, 0.46], [8.24, 4.8, 4.51], [4.39, 4.98, 3.1], [2.42, 0.45, 4.19], [8.67, 7.6, 4.19], [1.3, 1.83, 6.08], [0.69, 9.67, 10.25], [5.39, 5.94, 8.63], [9.71, 4.57, 2.16], [2.69, 9.31, 5.93], [6.51, 4.0, 7.94], [1.05, 3.08, 3.36], [5.71, 8.33, 7.3], [7.6, 10.48, 3.36], [9.17, 2.48, 4.11], [2.97, 4.28, 5.07], [6.52, 8.63, 1.76], [8.96, 8.33, 0.6], [5.43, 0.93, 0.7], [7.06, 9.36, 5.46], [0.21, 7.37, 2.12], [10.16, 0.78, 1.83], [0.17, 4.91, 10.12], [6.97, 3.52, 2.26], [1.21, 5.64, 6.99], [3.14, 9.47, 10.51], [5.57, 9.52, 9.72], [8.94, 2.05, 7.81], [9.14, 4.78, 8.02], [4.99, 0.66, 5.7], [4.75, 8.87, 4.54], [5.03, 7.26, 0.18]]}}, "density": {"method": "The volume that VASP's r²SCAN+rVV10 gave after the learned potential's quench.", "known_error": "It was 4% from the measured density (root mean square) in 45 oxide glasses and dense films.", "g_per_cm3": 6.26}, "thermal_conductivity": {"method": "Calculated by the harmonic theory of Allen and Feldman, in r²SCAN+rVV10 without spin, by our plane-wave PAW DFT code. That relaxed the cell's atoms again at its volume, to 0.003 eV/Å, and found its force constants by perturbation theory, at 500 eV and Γ. They were interpolated to 4×4×4 wavevectors, with the long-ranged forces of the Born charges. A mode's diffusivity sums its couplings to the others by the heat flux, and we gave that sum's delta function a Gaussian's standard deviation of 1.3 meV, which is four spacings of the lower half of the modes. The modes have Bose–Einstein statistics, and the structure is frozen at every temperature. Anharmonicity, the long free paths of sound waves, any electrons' heat and a film's interfaces are left out.", "known_error": "It usually reads low, and it failed its check on films. For about 55 bulk oxide glasses at room temperature, it gave a median 0.8 of the measured value, and 0.65 to 1.1 for eight in ten. About a quarter of those were measured as diffusivities, which we multiplied by our own heat capacities. For 19 oxide and nitride films the median was 0.8 too, but that range was 0.5 to 1.6, and it predicted the changes between one laboratory's films no better than assuming none. In–Zn and In–Ga–Zn oxides read 0.45 to 0.75, and no oxide of Hf or Zr could be checked. Other temperatures are nearly unchecked, and the cold values can be much lower still, as Si₃N₄'s was at 100 K.", "at_300_k_w_per_m_k": 0.914, "along_x_y_and_z_at_300_k_w_per_m_k": [0.911, 0.946, 0.884], "by_temperature_w_per_m_k": {"100 K": 0.379, "150 K": 0.567, "200 K": 0.717, "250 K": 0.83, "300 K": 0.914, "400 K": 1.02, "500 K": 1.08, "600 K": 1.12}}, "dielectric_response": {"method": "Perturbation theory in r²SCAN+rVV10 by our DFT code, on a shifted 2×2×2 mesh, with the ions' part from the harmonic modes at Γ. One soft mode can dominate that part in a cell.", "known_error": "These weren't themselves checked against measurements. In 356 oxide cells both constants were a median 2% above those of a method in VASP, whose static constant erred by about 25% against measured oxides. That one was 1.6 to 1.8 times too high for five of nine films with much La or Zr, and only 0.4 to 0.6 of the four highest measured constants, those of Nb₂O₅, SrTa₂O₆, LaLuO₃ and a bismuth borate.", "electronic_dielectric_constant": 4.04, "static_dielectric_constant": 15.7, "mean_born_charges_e": {"Al": 3.09, "Hf": 5.06, "Nb": 5.38, "O": -2.27}}, "run_times": ["r²SCAN+rVV10 relaxation, perturbation theory with a field and Allen–Feldman sums in our DFT code (102 atoms): 606 s on 16 vCPUs (AMD EPYC)."]}